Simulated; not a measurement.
{"formula": "BaYMn2O5", "space_group": "P4/nmm", "property": "Raman spectrum", "method": {"name": "harmonic modes at Γ, from force constants by displacements in r²SCAN+U", "program": "The DFT code, with our own scripts for the modes and their symmetries", "known_error": "In our tests on 8 metals, half of 23 measured Raman lines were met within 2.1%, but three were 13 to 15% off."}, "notes": ["Only a few kinds of bond are examined in naming a mode's motion, so it may also stretch others.", "The lines' areas aren't calculated.", "Scattering by magnons is left out.", "The k-points can move a metal's low modes far: in our tests a denser mesh raised one by half in one metal, and made a large imaginary one real in another.", "The remaining notes are on the crystal's structure and ground state.", "r²SCAN+U can choose the wrong magnetic order, or give one to a crystal that really has none."], "caution": "Some of these results are doubtful; see the notes after them.", "structure": {"origin_choice": 2, "cell": {"a": 5.564, "c": 7.611}, "sites": [["Ba", "2a", 0.75, 0.25, 0], ["Y", "2b", 0.75, 0.25, 0.5], ["Mn", "2c", 0.25, 0.25, 0.2604], ["Mn", "2c", 0.25, 0.25, 0.7253], ["O", "2c", 0.25, 0.25, 0.9952], ["O", "8j", 0.0063, 0.0063, 0.6841]], "relaxed_in": "r²SCAN+U (U = 1.7 eV on Mn)", "starting_structure": "a measured one from the Crystallography Open Database"}, "values": {"lines_allowed_by_symmetry": 18, "strongest_line_cm-1": null, "strongest_line_percent_of_area": null, "strongest_line_efficiency_1e-9_per_cm_per_sr": null, "total_efficiency_1e-9_per_cm_per_sr": null, "lines": [{"frequency_cm-1": 69, "symmetry": "B1g", "kinetic_energy_and_motion": "Ba 91%"}, {"frequency_cm-1": 108, "symmetry": "Eg", "kinetic_energy_and_motion": "Ba 91%"}, {"frequency_cm-1": 119, "symmetry": "A1g", "kinetic_energy_and_motion": "Mn 80%, O 20%"}, {"frequency_cm-1": 146, "symmetry": "Eg", "kinetic_energy_and_motion": "Mn 63%, O 32%"}, {"frequency_cm-1": 153, "symmetry": "B1g", "kinetic_energy_and_motion": "Y 91%"}, {"frequency_cm-1": 155, "symmetry": "Eg", "kinetic_energy_and_motion": "Y 80%, Mn 16%"}, {"frequency_cm-1": 205, "symmetry": "Eg", "kinetic_energy_and_motion": "O 89%"}, {"frequency_cm-1": 242, "symmetry": "A1g", "kinetic_energy_and_motion": "Mn 90%"}, {"frequency_cm-1": 320, "symmetry": "Eg", "kinetic_energy_and_motion": "Mn 47%, O 45%"}, {"frequency_cm-1": 329, "symmetry": "A1g", "kinetic_energy_and_motion": "O 89%; stretches Mn–O"}, {"frequency_cm-1": 330, "symmetry": "B2g", "kinetic_energy_and_motion": "O 100%"}, {"frequency_cm-1": 347, "symmetry": "Eg", "kinetic_energy_and_motion": "O 97%"}, {"frequency_cm-1": 390, "symmetry": "Eg", "kinetic_energy_and_motion": "O 48%, Mn 46%"}, {"frequency_cm-1": 422, "symmetry": "B1g", "kinetic_energy_and_motion": "O 100%"}, {"frequency_cm-1": 425, "symmetry": "B2g", "kinetic_energy_and_motion": "O 100%; stretches Mn–O"}, {"frequency_cm-1": 444, "symmetry": "A1g", "kinetic_energy_and_motion": "O 92%"}, {"frequency_cm-1": 517, "symmetry": "A1g", "kinetic_energy_and_motion": "O 90%; stretches Mn–O"}, {"frequency_cm-1": 556, "symmetry": "Eg", "kinetic_energy_and_motion": "O 85%; stretches Mn–O"}], "optical_modes_by_where_symmetry_allows_them": {"Raman": "5A1g + 3B1g + 2B2g + 8Eg", "infrared": "6A2u + 7Eu", "neither Raman nor infrared": "A1u + A2g + 2B1u + B2u"}}, "ground_state": {"method": "r²SCAN+U", "program": "dft", "energy_above_hull_meV_per_atom": 0, "magnetic_order": "antiferromagnetic", "kind_of_order_is_decided_in_this_method": false}, "notes_on_the_results": {"notes": ["In frozen waves, with the same functional and other k-points, the mode nearest to the one at 119 cm⁻¹ lies at 108, so that frequency is doubtful.", "In r²SCAN+U the crystal has no gap, so any laser would be in resonance.", "A separate calculation of its harmonic spectrum, by frozen waves, found no imaginary mode at its own wavevectors.", "The remaining notes are on the crystal's structure and ground state.", "The Mn ions lie on a symmetry axis and, by a rough count from the net moment, may have their d level partly filled, and no run started from a Jahn–Teller distortion that alternates from ion to ion. So r²SCAN+U could have missed a gap that needs such a distortion, or an order of the orbitals or charges.", "The crystal comes out as a metal with its U, which suits insulators: a U favours moments, and an order of charges or orbitals that would open a gap can be missed."]}, "run_times": {"this_property": ["r²SCAN+U finite-difference Γ-point phonons with their ground state (18 atoms, 392 k-points, spin-polarised): 53 min on 16 vCPUs (Intel Xeon)."]}}